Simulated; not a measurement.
{"material": "HfO2 with Al on 12.5% of the cation sites and W on 6.25% of the cation sites, stress-free", "series": ["Fluorite oxides with 4 Al on cation sites and 2 W on cation sites, in a cell of 32 formula units, stress-free: the host changes", "HfO2 with 2n Al on cation sites and n W on cation sites, in a cell of 32 formula units, stress-free: the number n changes", "HfO2 with 4 X on cation sites and 2 W on cation sites, in a cell of 32 formula units, stress-free: the element X changes"], "method": "Plane-wave PAW DFT in our DFT code, with static nuclei, in a neutral periodic cell of 32 formula units, Hf26Al4W2O64. Structures were searched with the learned potential PET-MAD, which also proposed the steps, and relaxed on r²SCAN+rVV10's forces at the k-point (¼, ¼, ¼). Values in r²SCAN, PBEsol and LDA are each relaxed again in that functional, on its own lattice, and HSE06's are single points on the r²SCAN+rVV10 structures. Energies, gaps and charges are taken on four k-points that include Γ, after a search for lower electronic states, which also tries spin in the main method, and in the others if the gap is narrow. A gap is between the last filled and the first empty level there, a defect's included. The smooth cutoff is centred at 570 eV, or 510 eV in HSE06. The cell's edges are free and its angles held, but for the monoclinic phase's own. The polar phase's long axis is a, its polar and spacer layers alternate along b, and its polar axis is c. Space groups are those of the pure oxides. Each phase was tested for a plateau by relaxing its atoms further, towards 0.001 eV/Å, and then its cell if they moved, and any fall of over 0.5 meV per formula unit was kept. The cations are in one fixed quasi-random arrangement. Coordinations are Hoppe's effective ones, with their weighted bond lengths. The search for the tetragonal phase leans against forms in which Hf and Zr lose their eighth bond, and of two searches for a sevenfold phase, one that keeps it whole is preferred to one that half collapses. Two cells' levels are lined up by the mean electrostatic potential at their O atoms. There is no vibrational, surface or interface energy.", "known_errors": ["The checks against measurements give mean differences, for r²SCAN+rVV10 unless another method is named. Our marks were set beforehand. A value's is in brackets, and changes between compositions or stresses have to be within 50% of their size, with 80% going the right way.", "The polar phase's lattice constants, against measured ones of HfO2 with Ce, Y or Zr and of ZrO2: 0.6% off on 16 values (mark 1%). This met our marks.", "The HSE06 gap, against a film of Hf0.5Zr0.5O2: 6% too high on 1 value (mark 10%). This met our marks.", "The tetragonal phase's energy over the monoclinic's at 0 K, against the heats of that change in hot HfO2 and ZrO2: 28% too high on 2 values (mark 30%); the change is 98% off. This missed our marks.", "Whether the dopants with which one lab found a high remanent polarisation (Y, La, Sr, Ba, Nd, Sm and Er) favour polar over monoclinic HfO2, at 6.25%, more than those with a low one (Al, Ga, In, Mg, Co and Ni): 42 of 42 pairs go the right way. This met our marks. The order within either group wasn't tested.", "Which way HfO2's phases move with more Y, Sr, Ba, Mg or Ce, against experiment: 5 of 6 go the right way. This met our marks. The wrong one is Mg's.", "Other dopants weren't checked, nor the effects of vacancies or strain.", "VASP's r²SCAN+rVV10 differs by 6% on 23 energies (of 36 meV per formula unit on average).", "In undoped crystals, on 33 energies (of 47 meV per formula unit on average), the differences from the RPA are 6% for r²SCAN+rVV10, 33% for r²SCAN, 13% for PBEsol, 35% for LDA and 50% for HSE06.", "A doped cell's stress-free phases are searched twice, the second time harder. So a lower form may remain.", "Another quasi-random arrangement of the dopants changed 84 energies between phases by 24% on average, and 28 meV per formula unit at most."], "doubts": ["Some of these results are doubtful; see the notes after them."], "energy_over_the_polar_phase_meV_per_formula_unit": {"monoclinic (P2₁/c)": {"r²SCAN+rVV10": -62.7, "PBEsol": -75.5, "LDA": -66.7, "HSE06": -84.7, "methods_agree_on_the_sign": "yes among these, but the polar phase isn't kept in r²SCAN"}, "antipolar orthorhombic (Pbca)": {"r²SCAN+rVV10": 20.5, "PBEsol": 16.9, "LDA": 10.7, "HSE06": 36.7, "methods_agree_on_the_sign": "yes among these, but the polar phase isn't kept in r²SCAN"}, "tetragonal (P4₂/nmc)": {"r²SCAN+rVV10": -39.2, "PBEsol": -35.9, "LDA": -36.8, "HSE06": -43.7, "methods_agree_on_the_sign": "yes among these, but the polar phase isn't kept in r²SCAN"}, "non-polar orthorhombic (Pbcn)": {"r²SCAN+rVV10": -24.7, "PBEsol": -22.2, "LDA": 25.0, "HSE06": -72.7, "methods_agree_on_the_sign": "no among these, but the polar phase isn't kept in r²SCAN"}}, "lowest_of_these": {"r²SCAN+rVV10": "monoclinic", "PBEsol": "monoclinic", "LDA": "monoclinic", "HSE06": "monoclinic"}, "r²SCAN+rVV10_over_the_polar_phase_in_two_other_quasi_random_arrangements_searched_once_meV_per_formula_unit": [{"monoclinic": -55.0, "antipolar": 20.1, "tetragonal": 3.3, "Pbcn": -9.7}, {"monoclinic": -17.3, "antipolar": 40.8, "tetragonal": -13.3, "Pbcn": 3.7}], "changes": {"from": "HfO2, stress-free", "the monoclinic (P2₁/c) phase's energy over the polar phase's, in meV per formula unit": {"r²SCAN+rVV10": -18.5, "PBEsol": -14.7, "LDA": -17.1, "HSE06": -15.4, "methods_agree_on_the_sign": "yes among these, but the polar phase isn't kept in r²SCAN"}, "the antipolar orthorhombic (Pbca) phase's energy over the polar phase's, in meV per formula unit": {"r²SCAN+rVV10": 40.3, "PBEsol": 33.6, "LDA": 29.3, "HSE06": 50.1, "methods_agree_on_the_sign": "yes among these, but the polar phase isn't kept in r²SCAN"}, "the tetragonal (P4₂/nmc) phase's energy over the polar phase's, in meV per formula unit": {"r²SCAN+rVV10": -120.5, "PBEsol": -111.2, "LDA": -105.1, "HSE06": -120.9, "methods_agree_on_the_sign": "yes among these, but the polar phase isn't kept in r²SCAN"}, "the non-polar orthorhombic (Pbcn) phase's energy over the polar phase's, in meV per formula unit": {"r²SCAN+rVV10": -90.6, "PBEsol": -84.8, "LDA": -98.0, "HSE06": -68.6, "methods_agree_on_the_sign": "yes among these, but the polar phase isn't kept in r²SCAN"}, "the polar phase's gap, in eV": {"r²SCAN+rVV10": -2.28, "PBEsol": -2.02, "LDA": -2.19, "HSE06": -2.39, "methods_agree_on_the_sign": "yes among these, but the polar phase isn't kept in r²SCAN"}, "the polar phase's last filled and first empty levels, in eV": {"HSE06": [0.2, -2.2]}}, "phases": {"polar orthorhombic (Pca2₁)": {"search": "PET-MAD relaxed 27 starts, of which 0 kept this phase, and r²SCAN+rVV10 refined 2.", "r²SCAN+rVV10": {"a_b_c_A": [5.257, 4.966, 5.013], "volume_per_cation_site_A3": 32.72, "by_element": {"Al": {"coordination": 5.1, "bond_A": 1.928, "bader_charge_e": 2.6}, "Hf": {"coordination": 6.4, "bond_A": 2.113, "bader_charge_e": 2.73}, "W": {"coordination": 5.1, "bond_A": 1.89, "bader_charge_e": 3.12}, "O": {"coordination": 3.0, "bond_A": 2.066, "bader_charge_e": -1.37}}, "mean_anion_shifts_from_fluorite_A": {"tetragonal_along_a": 0.397, "polar_along_c": 0.195, "antipolar_along_c": 0.279}, "rms_shift_from_the_pure_phase_A": 0.21}, "PBEsol": {"a_b_c_A": [5.248, 4.968, 5.012]}, "LDA": {"a_b_c_A": [5.164, 4.919, 4.96]}, "gap_eV": {"r²SCAN+rVV10": 2.7, "PBEsol": 2.36, "LDA": 2.18, "HSE06": 3.75}}, "monoclinic (P2₁/c)": {"search": "PET-MAD relaxed 51 starts, of which 51 kept this phase, and r²SCAN+rVV10 refined 2.", "r²SCAN+rVV10": {"a_b_c_A": [5.293, 5.054, 5.076], "angles_deg": [90.0, 90.0, 98.7], "volume_per_cation_site_A3": 33.56, "by_element": {"Al": {"coordination": 5.0, "bond_A": 1.907, "bader_charge_e": 2.6}, "Hf": {"coordination": 6.5, "bond_A": 2.112, "bader_charge_e": 2.72}, "W": {"coordination": 5.6, "bond_A": 1.93, "bader_charge_e": 3.12}, "O": {"coordination": 3.1, "bond_A": 2.07, "bader_charge_e": -1.36}}}, "r²SCAN": {"a_b_c_A": [5.313, 5.07, 5.085], "angles_deg": [90.0, 90.0, 98.8]}, "PBEsol": {"a_b_c_A": [5.281, 5.054, 5.091], "angles_deg": [90.0, 90.0, 99.0]}, "LDA": {"a_b_c_A": [5.221, 5.006, 5.056], "angles_deg": [90.0, 90.0, 99.0]}, "gap_eV": {"r²SCAN+rVV10": 2.87, "r²SCAN": 2.91, "PBEsol": 2.46, "LDA": 2.4, "HSE06": 3.91}, "last_filled_and_first_empty_levels'_shifts_from_the_polar_phase_eV": {"HSE06": [0.09, 0.26]}}, "antipolar orthorhombic (Pbca)": {"search": "PET-MAD relaxed 59 starts, of which 59 kept this phase, and r²SCAN+rVV10 refined 7.", "r²SCAN+rVV10": {"a_b_c_A": [5.171, 4.943, 5.004], "volume_per_cation_site_A3": 31.97, "by_element": {"Al": {"coordination": 5.2, "bond_A": 1.957, "bader_charge_e": 2.6}, "Hf": {"coordination": 6.8, "bond_A": 2.126, "bader_charge_e": 2.73}, "W": {"coordination": 6.1, "bond_A": 1.953, "bader_charge_e": 3.13}, "O": {"coordination": 3.2, "bond_A": 2.087, "bader_charge_e": -1.37}}}, "r²SCAN": {"a_b_c_A": [5.183, 4.96, 5.02]}, "PBEsol": {"a_b_c_A": [5.171, 4.944, 5.003]}, "LDA": {"a_b_c_A": [5.127, 4.901, 4.958]}, "gap_eV": {"r²SCAN+rVV10": 2.67, "r²SCAN": 2.72, "PBEsol": 2.32, "LDA": 2.27, "HSE06": 3.71}, "last_filled_and_first_empty_levels'_shifts_from_the_polar_phase_eV": {"HSE06": [0.05, 0.02]}}, "tetragonal (P4₂/nmc)": {"search": "PET-MAD relaxed 51 starts, of which 51 kept this phase, and r²SCAN+rVV10 refined 7.", "r²SCAN+rVV10": {"a_b_c_A": [5.196, 5.004, 5.025], "volume_per_cation_site_A3": 32.66, "by_element": {"Al": {"coordination": 4.5, "bond_A": 1.846, "bader_charge_e": 2.59}, "Hf": {"coordination": 6.4, "bond_A": 2.121, "bader_charge_e": 2.73}, "W": {"coordination": 5.3, "bond_A": 1.898, "bader_charge_e": 3.13}, "O": {"coordination": 2.9, "bond_A": 2.055, "bader_charge_e": -1.37}}, "rms_shift_from_the_pure_phase_A": 0.34, "share_of_Hf_and_Zr_with_eight_bonds_of_those_that_vacancies_allow": 0.5}, "r²SCAN": {"a_b_c_A": [5.223, 5.016, 5.039]}, "PBEsol": {"a_b_c_A": [5.191, 5.007, 5.027]}, "LDA": {"a_b_c_A": [5.128, 4.968, 4.984]}, "gap_eV": {"r²SCAN+rVV10": 3.21, "r²SCAN": 3.21, "PBEsol": 2.85, "LDA": 2.84, "HSE06": 4.28}, "last_filled_and_first_empty_levels'_shifts_from_the_polar_phase_eV": {"HSE06": [-0.16, 0.37]}}, "non-polar orthorhombic (Pbcn)": {"search": "PET-MAD relaxed 51 starts, of which 51 kept this phase, and r²SCAN+rVV10 refined 2.", "r²SCAN+rVV10": {"a_b_c_A": [5.654, 4.833, 5.13], "volume_per_cation_site_A3": 35.04, "by_element": {"Al": {"coordination": 5.5, "bond_A": 1.94, "bader_charge_e": 2.6}, "Hf": {"coordination": 5.7, "bond_A": 2.072, "bader_charge_e": 2.73}, "W": {"coordination": 5.3, "bond_A": 1.891, "bader_charge_e": 3.15}, "O": {"coordination": 2.8, "bond_A": 2.034, "bader_charge_e": -1.37}}}, "r²SCAN": {"a_b_c_A": [5.68, 4.84, 5.146]}, "PBEsol": {"a_b_c_A": [5.656, 4.838, 5.13]}, "LDA": {"a_b_c_A": [5.572, 4.818, 5.075]}, "gap_eV": {"r²SCAN+rVV10": 2.91, "r²SCAN": 2.93, "PBEsol": 2.6, "LDA": 2.57, "HSE06": 3.96}, "last_filled_and_first_empty_levels'_shifts_from_the_polar_phase_eV": {"HSE06": [-0.07, 0.15]}}}, "r²SCAN+rVV10_structure_of_the_polar_phase": {"cell_A": [[10.514, 0.0, 0.0], [0.0, 9.932, 0.0], [0.0, 0.0, 10.026]], "fractional_positions": {"Al": "0.0273 0.9952 0.0030; 0.5347 0.5048 0.5129; 0.4828 0.7602 0.7676; 0.7205 0.5007 0.2693", "Hf": "0.0132 0.0068 0.4990; 0.9762 0.2401 0.2423; 0.9845 0.2379 0.7542; 0.0212 0.5150 0.9892; 0.0025 0.5057 0.5021; 0.9819 0.7507 0.2514; 0.9818 0.7493 0.7487; 0.2291 0.0065 0.2487; 0.2345 0.9989 0.7552; 0.2602 0.2464 0.9940; 0.2622 0.2344 0.5044; 0.2417 0.5127 0.7330; 0.2770 0.7441 0.9881; 0.2703 0.7348 0.4994; 0.5155 0.0126 0.0022; 0.5141 0.9934 0.5091; 0.4837 0.2438 0.7494; 0.5251 0.5175 0.9815; 0.4900 0.7396 0.2444; 0.7363 0.0080 0.2416; 0.7339 0.0042 0.7544; 0.7667 0.2500 0.0004; 0.7663 0.2459 0.5022; 0.7328 0.5147 0.7406; 0.7721 0.7414 0.0004; 0.7555 0.7360 0.4911", "W": "0.2163 0.5015 0.2554; 0.4899 0.2471 0.2647", "O": "0.1452 0.1552 0.1325; 0.1090 0.1447 0.3780; 0.1378 0.1398 0.6295; 0.1028 0.1328 0.8844; 0.0657 0.4144 0.1778; 0.1836 0.4075 0.4164; 0.0710 0.4064 0.6700; 0.1861 0.4113 0.9162; 0.1637 0.6301 0.1244; 0.0980 0.6294 0.3680; 0.1313 0.6449 0.6175; 0.1225 0.6502 0.8693; 0.0665 0.9116 0.1659; 0.1757 0.8992 0.4152; 0.0743 0.9059 0.6700; 0.1786 0.9079 0.9296; 0.4004 0.1413 0.1348; 0.3618 0.1105 0.3732; 0.3842 0.1014 0.6256; 0.3576 0.1095 0.8810; 0.3121 0.3706 0.1791; 0.4351 0.3450 0.4137; 0.3161 0.3348 0.6749; 0.4304 0.3491 0.9242; 0.4130 0.6291 0.0962; 0.3330 0.6179 0.3283; 0.3783 0.5771 0.5767; 0.3794 0.6169 0.8445; 0.3258 0.8592 0.1597; 0.4274 0.8380 0.4194; 0.3260 0.8291 0.6760; 0.4317 0.8542 0.9132; 0.6393 0.1485 0.1277; 0.6027 0.1456 0.3689; 0.6365 0.1356 0.6211; 0.6055 0.1450 0.8760; 0.5547 0.3885 0.1782; 0.6753 0.4037 0.4237; 0.5681 0.4029 0.6673; 0.6835 0.4113 0.9152; 0.6611 0.6145 0.1244; 0.5927 0.6228 0.3697; 0.6327 0.6319 0.6105; 0.6169 0.6614 0.8631; 0.5701 0.9076 0.1730; 0.6759 0.9074 0.4193; 0.5665 0.8941 0.6788; 0.6825 0.9156 0.9364; 0.8949 0.1042 0.1085; 0.8583 0.1081 0.3682; 0.8886 0.1061 0.6209; 0.8462 0.1297 0.8602; 0.8117 0.3559 0.1821; 0.9330 0.3381 0.4241; 0.8235 0.3494 0.6690; 0.9358 0.3473 0.9294; 0.9171 0.6337 0.1057; 0.8445 0.6030 0.3579; 0.8815 0.6115 0.6173; 0.8684 0.6093 0.8671; 0.8149 0.8411 0.1790; 0.9255 0.8405 0.4279; 0.8157 0.8411 0.6715; 0.9314 0.8633 0.9184"}}, "notes_on_the_results": {"doubts": ["In r²SCAN, the polar phase relaxed to a structure nearer to the Pbcn phase. It ended 0.12 Å rms from the pure Pbcn phase, with 0 atoms over 0.7 Å from its sites, and 1% of the way to the monoclinic phase.", "The cell that is listed as tetragonal is so only on average. It has distorted with the cell's own period, and only 50% of the Hf and Zr that could have eight bonds keep them. An undistorted tetragonal phase would lie higher."]}, "run_times": ["one phase's search with PET-MAD, and its r²SCAN+rVV10 relaxations in our DFT code, 20 runs (96 atoms): 121 to 916 s each on 8 vCPUs (AMD EPYC, AMD EPYC 9755, Intel Xeon, Intel Xeon Platinum 8488C).", "tighter r²SCAN+rVV10 relaxations of the phases in our DFT code, 15 runs (96 atoms): 73 to 129 s each on 8 vCPUs (AMD EPYC 9755, Intel Xeon 6975P-C).", "r²SCAN+rVV10 single points in our DFT code, with a search for lower electronic states and Bader charges (96 atoms): 1,950 s on 8 vCPUs (AMD EPYC 9755).", "the phases, bands and saddle relaxed again in r²SCAN, in our DFT code, with steps from PET-MAD (96 atoms): 783 s on 8 vCPUs (AMD EPYC 9755).", "tighter r²SCAN relaxations of the phases in our DFT code (96 atoms): 290 s on 8 vCPUs (AMD EPYC 9755).", "r²SCAN single points in our DFT code, with a search for lower electronic states (96 atoms): 589 s on 8 vCPUs (AMD EPYC 9755).", "the phases, bands and saddle relaxed again in PBEsol, in our DFT code, with steps from PET-MAD (96 atoms): 1,753 s on 8 vCPUs (AMD EPYC 9755).", "tighter PBEsol relaxations of the phases in our DFT code (96 atoms): 272 s on 8 vCPUs (AMD EPYC 9755).", "PBEsol single points in our DFT code, with a search for lower electronic states (96 atoms): 271 s on 8 vCPUs (AMD EPYC 9755).", "the phases, bands and saddle relaxed again in LDA, in our DFT code, with steps from PET-MAD (96 atoms): 5,106 s on 8 vCPUs (AMD EPYC 9755).", "tighter LDA relaxations of the phases in our DFT code (96 atoms): 255 s on 8 vCPUs (AMD EPYC 9755).", "LDA single points in our DFT code, with a search for lower electronic states (96 atoms): 286 s on 8 vCPUs (AMD EPYC 9755).", "HSE06 single points in our DFT code, with a search for lower electronic states, 3 runs (96 atoms): 33 to 75 s each on one H100.", "r²SCAN+rVV10 single points in our DFT code, with a search for lower electronic states, 2 runs (96 atoms): 342 to 457 s each on 8 vCPUs (AMD EPYC 9755)."]}